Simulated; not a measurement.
{"formula": "NaSn2SbBr8", "space_group": "P2/m", "property": "refractive index and optical absorption", "method": {"name": "r²SCAN+rVV10 by independent particles, moved to HSE06's gap, without excitons, local fields, phonons or spin–orbit coupling", "program": "dft", "known_error": "In our tests on 54 crystals with direct gaps over 1.2 eV, it missed the refractive index measured below the gap by 3% on average, while Abbe numbers were about a quarter too high, and absorption near the edge was often only half the measured."}, "notes": ["If p, d or f levels of Sb form a band edge, spin–orbit coupling mixes them, which can brighten a weak or forbidden transition, though not one that parity forbids, and can shrink the spread between polarisations.", "The onsets share the error of HSE06's gap. In our tests on 31 oxides and halides of Zn, Cd, Ga, In, Ge, Sn or Sb, HSE06's gap was nearly always narrower than the measured one, by 0.55 eV on average.", "Coordinates of k are in the reciprocal axes of the conventional cell.", "The remaining notes are on the crystal's structure and ground state.", "The gap of a halide in r²SCAN+rVV10 is typically 25 to 35% too narrow, by our tests.", "With spin–orbit coupling a gap in r²SCAN+rVV10 is usually too narrow, so it needn't be nearer the real one than the gap without."], "caution": "Some of these results are doubtful; see the notes after them.", "structure": {"cell": {"a": 6.662, "b": 8.427, "c": 7.078, "beta": 91.3}, "sites": [["Na", "1a", 0, 0, 0], ["Sn", "2l", 0.5, 0.2473, 0.5], ["Sb", "1b", 0, 0.5, 0], ["Br", "2m", 0.2583, 0, 0.6504], ["Br", "2n", 0.2246, 0.5, 0.6707], ["Br", "4o", 0.2478, 0.2572, 0.1478]], "relaxed_in": "r²SCAN+rVV10", "starting_structure": "a calculated one from the Alexandria database"}, "values": {"refractive_index_at_long_wavelengths": 2.34, "electronic_permittivity": 5.5, "refractive_index_at_589_nm": 2.63, "refractive_index_at_589_nm_by_polarisation": {"along b": 2.48, "at 33° from a": 2.69, "at 31° from c": 2.72}, "birefringence_at_long_wavelengths": 0.098, "birefringence_at_589_nm": 0.243, "abbe_number": null, "onset_of_direct_absorption_at_1_per_μm_eV": 2.56, "onset_above_band_gap_eV": 0.52, "onset_of_direct_absorption_at_10_per_μm_eV": 2.65, "direct_absorption_at_589_nm_per_μm": 0, "efficiency_of_an_ideal_solar_cell_0.5_μm_thick_by_direct_absorption_percent": 8.9}, "ground_state": {"method": "r²SCAN+rVV10", "program": "dft", "energy_above_hull_meV_per_atom": 42, "magnetic_order": "none"}, "notes_on_the_results": {"notes": ["Every transition is moved up by 0.38 eV, which makes the least direct gap 2.51 eV, as in HSE06. The band gap in HSE06 is 2.04 eV, and without phonons nothing is absorbed between the two.", "The transition across r²SCAN+rVV10's least direct gap, at a point near k = (0.21, 0.5, 0.17), is weak: its Kane energy 2|p|²/m is 0.05 eV, as a mean over polarisations. The first transition at that point whose mean Kane energy is 1 eV or more lies 0.47 eV higher.", "Some polarisation reaches 1 per μm at 2.54 eV, and at 2.66 eV all of them do, a spread of 0.12 eV. The first polarisation lies at 12° from a and the last along b, 90° apart.", "Up to 10 eV, the mean ε₂, smoothed by 0.1 eV, has peaks of 5.3 at 3.0 eV and 9.2 at 5.0 eV.", "The mean index rises by 0.5592 from 656 to 486 nm, for an Abbe number of 2.9, which doesn't count, since the crystal absorbs at or near those wavelengths.", "Sunlight (AM1.5G) offers 13.8 mA/cm² above the band gap of 2.04 eV, of which a film 500 nm thick on a mirror, with no reflection at its front, absorbs 5.6 by direct transitions. With only the radiative loss of a perfect absorber with that gap, a film's efficiency would be 8.9%. With so indirect a gap a real film also absorbs with a phonon's help, as silicon does, and could be far more efficient.", "Spin–orbit coupling, which is left out, narrows the least direct gap by 0.11 eV, and may move the onsets by as much."]}, "run_times": {"this_property": ["HSE06 single point with band energies (12 atoms, 36 k-points, bands at 8 k-points): 18 s on 16 vCPUs (Intel Xeon).", "r²SCAN+rVV10 single point with independent-particle optics (12 atoms, 48 k-points, 24-point k-mesh for the optics, 123 bands, k·p interpolation between the k-points): 78 s on 4 vCPUs (Intel Xeon).", "r²SCAN+rVV10 single point with independent-particle optics (12 atoms, 48 k-points, 1 k-point for the optics, 24 empty bands): 37 s on 4 vCPUs (Intel Xeon).", "Together these used 12 vCPU-minutes."]}}